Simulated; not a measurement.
{"formula": "CdGeAs2", "space_group": "I-42d", "property": "the elastic constants, and the bulk, shear and Young's moduli, in a hybrid", "method": {"name": "small strains in a hybrid, starting from the crystal as relaxed in PBE0", "program": "dft", "run_in": "PBE0", "as_run": ["The DFT code strained the relaxed crystal in PBE0. Its stresses aren't corrected for its coarse k-mesh, since r²SCAN's gap is so narrow that a strain may close it."], "in_general": "The crystal is strained slightly along each independent direction, in the hybrid that relaxed it and its own magnetic order. Each cell's atoms are relaxed on a coarse k-mesh, and r²SCAN's change of stress on a fine one corrects for that, except in a magnetic or correlated insulator, or where a strain nearly closes r²SCAN's gap. The moduli are Hill's means at 0 K. The DFT code relaxes the crystal and each strained cell's atoms, and gives the stresses. Our own scripts combine them and fit the constants."}, "caution": "Some of these results are doubtful; see the notes after them.", "values": {"bulk_modulus_in_GPa": 63, "shear_modulus_in_GPa": 33, "Young's_modulus_in_GPa": 84}, "structure": {"cell": {"a": 5.978, "c": 11.306}, "sites": [["Cd", "4a", 0, 0, 0], ["Ge", "4b", 0, 0, 0.5], ["As", "8d", 0.2795, 0.25, 0.125]], "relaxed_in": "PBE0", "starting_structure": "a calculated one from the Materials Project"}, "notes_on_the_results": {"notes": ["The DFT code strained the relaxed crystal in PBE0. Its stresses aren't corrected for its coarse k-mesh, since r²SCAN's gap is so narrow that a strain may close it.", "Elastic constants in GPa (atoms relaxed under strains of about 1%, x along a and y in the plane of a and b): C₁₁ = 95.9, C₁₂ = 46.7, C₁₃ = 49.0, C₃₃ = 85.4, C₄₄ = 44.5, C₆₆ = 41.8.", "A polycrystal, by Hill's mean: bulk modulus 62.9 GPa, shear modulus 33.1 GPa, Young's modulus 84.4 GPa, Poisson's ratio 0.28."]}, "run_times": {"this_calculation": ["PBE0 relaxation in a fixed cell for the elastic constants, 5 runs (8 atoms, 75 k-points): from 2.0 min (4 steps) to 11 min (6 steps) on 16 vCPUs, summing to 38 min."]}}